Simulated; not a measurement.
{"formula": "PbAl2S4", "space_group": "Cccm", "property": "large polarons", "method": {"name": "r²SCAN, by Fröhlich's model and Feynman's solution of it, from the band masses, the Born charges and the vibrations at Γ", "program": "dft", "known_error": "In our tests on six simple semiconductors and halides, the electrons' coupling lay within 20% of the value that follows from measurements in five (listed by Devreese, arXiv:cond-mat/0004497) and was half of it in CuCl (whose measured phonon we took from memory), and holes, edges of d or f bands and compounds of Pb, Bi or Po weren't tested."}, "notes": ["Spin–orbit coupling is left out. Where an edge is made of the levels of Pb, other than s levels, it can change that carrier's mass severalfold, and the other values change with the mass.", "Masses are in electron masses, at the polar phonons' energy from each band edge, and α is the Fröhlich coupling. The model leaves out short-range forces, which can trap a carrier whatever its α.", "Here k is in the reciprocal vectors of the cell that is given.", "The remaining notes are on the crystal's structure and ground state.", "A real form can lie above another if it is made at high pressure or temperature. DFT can also misrank two forms, as r²SCAN puts rutile above anatase, and hcp Co above bcc.", "The gap in r²SCAN is typically 20 to 30% too narrow, by our tests.", "With spin–orbit coupling a gap in r²SCAN is usually too narrow, so it needn't be nearer the real one than the gap without."], "caution": "Some of these results are doubtful; see the notes after them.", "structure": {"cell": {"a": 5.94, "b": 10.487, "c": 10.517}, "sites": [["Pb", "4a", 0, 0, 0.25], ["Al", "8l", 0.0011, 0.2611, 0], ["S", "8k", 0.25, 0.25, 0.1626], ["S", "8l", 0.2329, 0.912, 0]], "relaxed_in": "r²SCAN", "starting_structure": "a calculated one from the Materials Project"}, "values": {"electron_frohlich_coupling": 3.6, "electron_polaron_binding_meV": 77, "electron_polaron_mass_m_e": null, "hole_frohlich_coupling": null, "hole_polaron_binding_meV": null, "hole_polaron_mass_m_e": null, "mean_longitudinal_polar_phonon_meV": 20}, "ground_state": {"method": "r²SCAN", "program": "dft", "energy_above_hull_meV_per_atom": 12, "magnetic_order": "none"}, "notes_on_the_results": {"notes": ["ε∞ is 5.93 and ε₀ is 35.6, and 1/ε∞ − 1/ε₀, as a mean over directions, is 0.139. The longitudinal polar modes that screen most lie between 10 and 61 meV. One mean stands for them only roughly.", "Electrons, at the zone-boundary point k = (0, 1, 0): the conductivity mass is 0.63, and α uses ⟨√m⟩² = 0.88. Summed over the polar modes, α is 3.60, and with a mean phonon of 20 meV the length √(ħ/2mω) is 14.6 Å. The polaron is bound by 77.4 meV, and its mass is 2.1. With the band's anisotropy, the coupling adds to the polaron's mass, to first order, as α = 4.92 would in a round band. By direction and band, the masses run from about 0.41 to 8.3 or more, so one mass stands for them only roughly. The conductivity mass and the polaron's mass are unsure, since they depend on how the band is interpolated and averaged between the calculated directions. So the polaron's mass counts as no value.", "Holes, at the zone-boundary point k = (0, 1, 0): the conductivity mass is 1.0, and α uses ⟨√m⟩² = 1.2. Summed over the polar modes, α is 4.18, and with a mean phonon of 20 meV the length √(ħ/2mω) is 12.7 Å. The polaron is bound by 90.0 meV, and its mass is 3.2. With the band's anisotropy, the coupling adds to the polaron's mass, to first order, as α = 4.85 would in a round band. By direction and band, the masses run from about 0.53 to 2.3 or more, so one mass stands for them only roughly. None of these numbers for the holes counts as a value, since in r²SCAN another valley at a point near k = (0.44, 0.48, 0), or a flat stretch of the band, lies within 0.05 eV of their edge, and the model leaves that out.", "Each band within 0.12 eV of an edge is calculated out to 0.4 Å⁻¹ from it, and interpolated smoothly between the calculated directions. The conductivity mass is from the carriers' mean squared speed in those bands, by Boltzmann's weights. Their kT is set to two fifths of the phonons' energy, so that a parabolic band's current would be carried at that energy.", "For the coupling and the range of masses, a band is taken as a parabola in each direction, which understates α and the polaron's mass where it flattens further out. Where it doesn't reach the phonons' energy, the parabola is fitted where it comes nearest to that, and is rough. In the coupling, a split-off band counts by its Boltzmann factor at 300 K, or is left out if it's over 0.04 eV away and flat in some direction. A polaron's mass is the conductivity mass times the factor that Feynman's whole solution gives for the ellipsoid that best fits its band.", "The lowest vibration at Γ, at 13 cm⁻¹, is too near zero to tell whether the crystal would distort.", "The remaining notes are on the crystal's structure and ground state.", "The crystal lies 12 meV per atom above another structure of this formula, one built by analogy with a form of SrAl₂S₄, in space group Fddd."]}, "run_times": {"this_property": ["r²SCAN DFPT Γ-point phonons, permittivity and Born charges with their ground state (14 atoms, 32 k-points, further k-points of its own for the field's response): 33 s on 16 vCPUs (AMD EPYC).", "r²SCAN DFPT Γ-point phonons with their ground state (14 atoms, 108 k-points): 35 s on 16 vCPUs (AMD EPYC).", "r²SCAN single point with band energies (14 atoms, 32 k-points, bands at 56 k-points): 10 s on 16 vCPUs (AMD EPYC).", "r²SCAN single point with band energies, 3 runs (14 atoms, 32 k-points): from 9 s (bands at 12 k-points) to 13 s (bands at 27 k-points) on 4 vCPUs (AMD EPYC), summing to 33 s.", "Together these used 23 vCPU-minutes."]}}